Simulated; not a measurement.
{"material": "amorphous SiO₂/largely crystalline HfO₂ with an oxide layer of 50% Lu and 50% P", "family": "dipole layers between amorphous silica and largely crystalline hafnia", "design": {"dopant": "P", "codopant": "Lu", "share": 50}, "added_cations_1e14_per_cm2": {"Lu": 3.63, "P": 3.63}, "method": "Learned potentials made this structure. NEP89 quenched the two films, and PET-MAD relaxed them, and then, with every mass set to 25 u, melted the middle of the stack at 5000 K, held it at 3200 K for 4.5 ps, cooled it to 1400 K in 9 ps and then to 100 K, and relaxed it. r²SCAN at 500 eV (PAW, Γ point, dipole correction) then relaxed it for up to 12 steps, towards 0.12 eV/Å. Atoms tagged 0 stayed where the potentials put them, and those tagged 2 moved as one body. The undoped stacks' and crystalline oxides' values were calculated beforehand in the DFT code, with the same PAW files. A threshold shift is the vacuum step of a blank, which is the same stack with a layer of HfO₂, less this stack's. In trials with P alone, no chain of bonds joined the silica to the hafnia in 3 of 16 cells. The shift of such a cell is that of two separate faces with the oxide between them, and not of a bonded gate stack.", "check_against_measurements": "This method missed its check: for six elements, differences between mean shifts were 0.32 V off, where 0.25 was allowed and predicting no change gives 0.44. That supports a large change's direction, and not its size. The other quantities are unchecked. No measured shift was compared for Lu. No measured shift was compared for P.", "limits": "There is no silicon channel, gate metal or fixed charge, and the layer was put at the interface by hand. The potentials have no explicit long-range electrostatics. PET-MAD's energies favour large dipoles more than r²SCAN's do, so it probably exaggerates differences between layers. The slab's free faces can set its gap. The melt's height is fixed by an assumed volume for each oxide, which the added thickness mostly repeats.", "note": "This is one small glass. Its step scatters from glass to glass by 0.6 to 1.2 V, depending on the layer, so only the mean of many is a prediction. A state's shares are as the DFT code divides it among the atoms, and another division would give other shares.", "zero_of_the_shifts": "The blank only adds HfO₂ to HfO₂, which should shift nothing, yet its vacuum step lies 0.26 ± 0.05 V from that of the stack with no layer, for an unknown cause. So the zero of these shifts is unsure by about that much, and those from the blank were mostly more negative than the measured ones.", "threshold_shift_of_all_cells_V": {"mean": -0.295, "standard_error": 0.094, "cells": 126, "mean_from_the_stack_with_no_layer": -0.034}, "r2SCAN": {"vacuum_step_hafnia_less_silica_eV": -2.62, "slab_gap_eV": 3.372, "highest_filled_state_shares": {"O": 0.91, "Si": 0.03, "Hf": 0.0, "P": 0.0, "Lu": 0.05}, "lowest_empty_state_shares": {"O": 0.4, "Si": 0.0, "Hf": 0.6, "P": 0.0, "Lu": 0.0}, "threshold_shift_V": 0.234, "largest_force_left_eV_per_angstrom": 0.041, "dopants": {"Lu": {"effective_coordination_number": 5.32, "oxygen_bond_angstrom": 2.186, "share_of_its_oxygens_on_Si": 0.19, "share_of_its_oxygens_on_Hf": 0.52}, "P": {"effective_coordination_number": 3.96, "oxygen_bond_angstrom": 1.546, "share_of_its_oxygens_on_Si": 0.12, "share_of_its_oxygens_on_Hf": 0.44}}, "Si_O_Si_bridges": 44, "oxygens_on_one_Si": 8, "O_O_bonds": 0}, "structure_from_the_learned_potentials": {"cell_angstrom": [10.5, 10.5, 30.0], "elements": "O Si Si Si O O O Si O O O Si Si O Si O Si Si Si O Si O O Si O O O Si Si O O O O O Si O O Si O O Si O O O O Si O O Si O O O O Si O Si O O O Si Si O O Si O O O O O O O O Hf O O Hf O O O O Hf O O Hf Hf O Hf O O O Hf O Hf O O O O O Hf O Hf O O O Hf O O Hf O O Hf Hf O O Hf O O O O Hf Hf O O O O Hf O Hf O O Hf O O O Hf O O O Hf O Hf O O Hf O P O Lu P O O Lu O O O O Lu O Lu O P O O O P O O O", "tags": "111000111110010001101110010110011100010110000011001010110000011100100001212122111212211222111112212121112212111121222211221111222212112222221121111111111111111111111111", "positions_angstrom": [[3.432, 3.96, 12.559], [4.493, 4.314, 11.42], [6.645, 7.051, 9.326], [1.159, 3.825, 6.142], [6.919, 7.622, 6.158], [6.469, 1.469, 6.379], [10.281, 4.574, 10.296], [10.139, 4.352, 11.945], [2.598, 1.486, 12.347], [0.409, 1.632, 16.928], [3.296, 8.082, 10.576], [8.874, 3.632, 6.468], [10.361, 4.846, 8.643], [5.112, 1.533, 13.192], [3.841, 4.795, 5.946], [1.033, 4.197, 7.729], [7.846, 0.888, 7.057], [8.215, 1.403, 10.078], [3.201, 9.678, 10.29], [4.77, 3.497, 5.547], [7.461, 4.216, 10.732], [9.808, 0.943, 10.163], [4.568, 7.794, 12.886], [8.081, 8.376, 7.042], [1.217, 0.791, 8.379], [8.513, 4.138, 12.041], [1.856, 8.238, 7.56], [4.574, 7.444, 11.332], [0.464, 10.498, 9.556], [8.982, 2.022, 6.761], [10.392, 9.069, 9.012], [6.081, 3.877, 11.609], [5.948, 7.83, 10.557], [4.154, 8.12, 15.399], [2.26, 1.358, 7.276], [3.602, 4.779, 7.545], [3.718, 9.927, 8.769], [2.209, 2.925, 12.889], [2.317, 4.683, 5.354], [7.958, 3.032, 9.755], [3.934, 0.627, 12.684], [7.567, 8.204, 8.601], [1.594, 2.268, 6.127], [10.159, 4.002, 5.516], [4.715, 6.122, 5.624], [6.066, 3.047, 6.43], [4.464, 5.867, 11.164], [7.558, 1.233, 11.512], [0.318, 7.854, 8.035], [0.245, 6.421, 8.809], [1.663, 10.11, 10.582], [8.157, 9.908, 6.5], [3.541, 10.03, 13.786], [4.162, 3.597, 8.488], [0.787, 3.274, 12.175], [5.495, 8.762, 16.007], [7.372, 3.883, 5.906], [3.384, 2.216, 8.088], [7.768, 0.681, 8.642], [3.17, 9.232, 7.393], [5.41, 7.195, 6.634], [3.974, 3.667, 10.05], [7.326, 5.665, 9.977], [3.487, 8.424, 13.938], [5.585, 6.609, 8.149], [2.811, 0.039, 6.5], [4.254, 10.408, 11.256], [9.612, 7.793, 6.914], [8.996, 4.578, 7.79], [4.389, 8.449, 6.702], [5.712, 3.369, 8.002], [3.891, 3.75, 16.408], [4.24, 0.032, 24.218], [1.991, 7.928, 13.782], [5.712, 0.033, 22.833], [3.153, 0.207, 20.536], [2.947, 8.789, 24.59], [8.232, 7.031, 22.638], [9.86, 10.397, 18.958], [7.179, 8.744, 20.892], [2.03, 3.089, 16.348], [8.235, 3.532, 22.64], [9.478, 1.797, 20.716], [4.24, 3.532, 24.22], [6.824, 5.285, 23.124], [4.789, 7.327, 19.459], [0.414, 5.32, 19.225], [5.707, 7.033, 22.83], [0.141, 1.782, 24.641], [0.14, 8.784, 24.643], [5.962, 1.545, 19.191], [9.714, 3.704, 18.908], [8.42, 3.532, 20.525], [1.845, 3.679, 18.705], [1.762, 5.273, 20.933], [2.986, 0.033, 22.632], [5.388, 8.781, 24.646], [2.182, 8.776, 20.861], [9.492, 3.532, 24.221], [0.769, 0.24, 14.856], [1.573, 5.287, 23.119], [7.275, 0.007, 18.892], [10.336, 6.866, 15.435], [8.64, 5.196, 15.454], [1.577, 1.784, 23.117], [0.456, 7.036, 22.828], [1.817, 6.986, 18.974], [6.827, 1.782, 23.126], [4.193, 2.054, 20.066], [7.01, 1.631, 20.991], [6.064, 8.796, 18.788], [8.541, 7.102, 20.55], [5.712, 3.533, 22.834], [7.074, 5.393, 20.992], [1.576, 8.785, 23.116], [0.461, 0.034, 22.827], [0.138, 5.284, 24.643], [5.385, 5.284, 24.646], [7.934, 0.72, 14.663], [2.923, 3.529, 20.467], [9.49, 7.033, 24.22], [8.238, 0.026, 22.64], [4.246, 5.029, 20.245], [9.842, 8.651, 20.666], [6.121, 3.423, 15.144], [8.535, 10.458, 20.505], [2.984, 3.535, 22.636], [9.495, 0.03, 24.22], [8.198, 5.285, 24.594], [8.201, 1.785, 24.595], [0.714, 8.907, 19.055], [2.944, 5.289, 24.59], [6.373, 7.688, 16.864], [6.797, 3.498, 19.334], [6.825, 8.783, 23.124], [2.98, 7.042, 22.634], [0.459, 3.535, 22.828], [2.948, 1.786, 24.589], [4.237, 7.035, 24.219], [5.388, 1.782, 24.646], [3.111, 6.91, 20.459], [1.795, 1.853, 20.994], [8.198, 8.782, 24.596], [5.958, 5.41, 19.237], [5.638, 2.29, 17.348], [7.982, 9.704, 14.719], [2.617, 1.06, 16.429], [6.981, 2.16, 13.375], [10.092, 5.39, 15.021], [5.892, 4.825, 17.284], [4.885, 10.146, 19.822], [8.413, 7.008, 16.791], [8.661, 9.068, 15.986], [2.013, 2.956, 14.458], [7.338, 6.945, 18.907], [0.554, 4.544, 15.886], [0.234, 8.742, 14.493], [10.318, 5.236, 13.443], [0.382, 1.783, 19.121], [0.994, 9.499, 16.931], [5.445, 3.559, 16.474], [6.466, 9.234, 14.748], [5.212, 9.783, 17.222], [9.626, 5.367, 20.762], [1.216, 0.414, 16.293], [9.836, 6.956, 18.537], [8.785, 9.098, 13.568], [1.905, 0.074, 19.067]]}, "structure_after_r2SCAN": {"cell_angstrom": [10.5, 10.5, 30.0], "elements": "O Si Si Si O O O Si O O O Si Si O Si O Si Si Si O Si O O Si O O O Si Si O O O O O Si O O Si O O Si O O O O Si O O Si O O O O Si O Si O O O Si Si O O Si O O O O O O O O Hf O O Hf O O O O Hf O O Hf Hf O Hf O O O Hf O Hf O O O O O Hf O Hf O O O Hf O O Hf O O Hf Hf O O Hf O O O O Hf Hf O O O O Hf O Hf O O Hf O O O Hf O O O Hf O Hf O O Hf O P O Lu P O O Lu O O O O Lu O Lu O P O O O P O O O", "tags": "111000111110010001101110010110011100010110000011001010110000011100100001212122111212211222111112212121112212111121222211221111222212112222221121111111111111111111111111", "positions_angstrom": [[3.484, 3.941, 12.536], [4.533, 4.298, 11.382], [6.667, 7.038, 9.308], [1.159, 3.825, 6.142], [6.919, 7.622, 6.158], [6.469, 1.469, 6.379], [10.258, 4.59, 10.27], [10.196, 4.268, 11.878], [2.678, 1.449, 12.366], [0.586, 1.632, 16.596], [3.313, 8.078, 10.579], [8.874, 3.632, 6.468], [10.361, 4.846, 8.643], [5.179, 1.511, 13.207], [3.841, 4.795, 5.946], [1.033, 4.197, 7.729], [7.846, 0.888, 7.057], [8.245, 1.385, 10.043], [3.225, 9.674, 10.288], [4.77, 3.497, 5.547], [7.51, 4.214, 10.699], [9.831, 0.938, 10.165], [4.64, 7.694, 12.844], [8.081, 8.376, 7.042], [1.217, 0.791, 8.379], [8.564, 4.091, 12.025], [1.856, 8.238, 7.56], [4.602, 7.406, 11.278], [0.481, 10.49, 9.554], [8.982, 2.022, 6.761], [10.392, 9.069, 9.012], [6.124, 3.875, 11.56], [5.979, 7.815, 10.541], [4.224, 8.075, 15.323], [2.26, 1.358, 7.276], [3.602, 4.779, 7.545], [3.718, 9.927, 8.769], [2.235, 2.91, 12.76], [2.317, 4.683, 5.354], [8.007, 3.018, 9.744], [4.022, 0.597, 12.668], [7.567, 8.204, 8.601], [1.594, 2.268, 6.127], [10.159, 4.002, 5.516], [4.715, 6.122, 5.624], [6.066, 3.047, 6.43], [4.474, 5.837, 11.059], [7.549, 1.164, 11.443], [0.318, 7.854, 8.035], [0.245, 6.421, 8.809], [1.685, 10.104, 10.582], [8.157, 9.908, 6.5], [3.641, 9.958, 13.732], [4.162, 3.597, 8.488], [0.863, 3.183, 11.931], [5.583, 8.792, 15.791], [7.372, 3.883, 5.906], [3.384, 2.216, 8.088], [7.768, 0.681, 8.642], [3.17, 9.232, 7.393], [5.41, 7.195, 6.634], [3.982, 3.61, 10.052], [7.372, 5.664, 9.958], [3.556, 8.353, 13.858], [5.585, 6.609, 8.149], [2.811, 0.039, 6.5], [4.309, 10.395, 11.23], [9.612, 7.793, 6.914], [8.996, 4.578, 7.79], [4.389, 8.449, 6.702], [5.712, 3.369, 8.002], [4.073, 3.745, 15.966], [4.497, -0.007, 23.811], [2.064, 7.867, 13.656], [5.97, -0.006, 22.426], [3.383, 0.171, 20.122], [3.205, 8.751, 24.183], [8.49, 6.992, 22.232], [10.101, 10.371, 18.578], [7.429, 8.712, 20.506], [2.221, 3.11, 16.118], [8.493, 3.493, 22.233], [9.71, 1.764, 20.352], [4.498, 3.494, 23.814], [7.082, 5.246, 22.718], [5.022, 7.298, 19.154], [0.638, 5.285, 18.731], [5.965, 6.995, 22.424], [0.398, 1.743, 24.234], [0.398, 8.745, 24.236], [6.19, 1.518, 18.757], [9.955, 3.641, 18.516], [8.656, 3.501, 20.11], [2.09, 3.631, 18.318], [1.978, 5.23, 20.509], [3.244, -0.006, 22.225], [5.645, 8.742, 24.239], [2.41, 8.737, 20.461], [9.749, 3.493, 23.814], [0.866, 0.311, 14.471], [1.831, 5.248, 22.712], [7.522, -0.014, 18.506], [10.39, 6.898, 15.146], [8.872, 5.079, 15.417], [1.835, 1.746, 22.711], [0.714, 6.997, 22.421], [2.055, 6.949, 18.545], [7.085, 1.744, 22.719], [4.394, 2.025, 19.576], [7.235, 1.616, 20.58], [6.287, 8.779, 18.51], [8.826, 7.073, 20.157], [5.969, 3.495, 22.427], [7.337, 5.336, 20.615], [1.834, 8.746, 22.709], [0.718, -0.005, 22.42], [0.396, 5.245, 24.236], [5.643, 5.245, 24.24], [8.024, 0.722, 14.514], [3.164, 3.498, 20.075], [9.747, 6.994, 23.814], [8.496, -0.012, 22.233], [4.474, 4.996, 19.895], [10.094, 8.632, 20.28], [6.355, 3.591, 14.821], [8.772, 10.437, 20.107], [3.242, 3.496, 22.23], [9.752, -0.008, 23.813], [8.456, 5.246, 24.187], [8.458, 1.746, 24.188], [0.942, 8.871, 18.622], [3.202, 5.25, 24.183], [6.499, 7.722, 16.612], [7.036, 3.474, 18.926], [7.083, 8.744, 22.717], [3.238, 7.003, 22.228], [0.717, 3.496, 22.421], [3.206, 1.747, 24.182], [4.494, 6.996, 23.812], [5.646, 1.744, 24.24], [3.31, 6.87, 20.054], [2.039, 1.81, 20.598], [8.456, 8.743, 24.19], [6.177, 5.396, 18.902], [5.833, 2.32, 16.941], [8.048, 9.712, 14.474], [2.782, 1.074, 16.016], [7.066, 2.172, 13.232], [10.286, 5.373, 14.933], [5.982, 4.866, 16.975], [5.163, 10.136, 19.562], [8.529, 7.01, 16.494], [8.77, 9.058, 15.709], [1.821, 3.08, 14.277], [7.568, 6.904, 18.564], [0.812, 4.747, 15.931], [0.296, 8.792, 14.215], [10.489, 5.086, 13.384], [0.621, 1.738, 18.772], [1.154, 9.514, 16.496], [5.615, 3.611, 16.116], [6.535, 9.24, 14.514], [5.37, 9.838, 17.003], [9.885, 5.34, 20.31], [1.373, 0.451, 15.888], [10.055, 6.98, 18.16], [8.814, 9.127, 13.293], [2.161, 0.018, 18.637]]}, "run_times": ["melt and quench of 2 cells with the learned potential PET-MAD, 64 runs (168 atoms): 2,691 to 5,800 s each on 4 vCPUs (AMD EPYC, Intel Xeon).", "r²SCAN relaxation, 128 runs (168 atoms): 142 to 1,393 s each on 16 vCPUs (AMD EPYC, Intel Xeon).", "HSE06 single point, 4 runs (168 atoms): 432 to 876 s each on 16 vCPUs (AMD EPYC, Intel Xeon)."]}